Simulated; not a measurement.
{"formula": "VSiO(PO4)2", "space_group": "P4/ncc", "property": "refractive index and optical absorption", "method": {"name": "r²SCAN+U by independent particles, moved to HSE06's gap, without excitons, local fields, phonons or spin–orbit coupling", "program": "dft", "known_error": "We have no test on magnets, and in our tests on 54 other crystals with direct gaps over 1.2 eV, it missed the refractive index measured below the gap by 3% on average."}, "notes": ["In a magnet one shift for all transitions is crude, and those within an ion's own shell, which colour many such crystals, are missing.", "The onsets share the error of HSE06's gap. In our tests on seven magnetic oxides of Ti or V, HSE06's gap was 0.9 to 2.2 eV wider than the measured one.", "The remaining notes are on the crystal's structure and ground state.", "r²SCAN+U can choose the wrong magnetic order, or give one to a crystal that really has none.", "A U can give moments to a compound with one d electron that really has none, as it does the metal SrVO₃, and VO₂, whose ions really pair."], "caution": "Some of these results are doubtful; see the notes after them.", "values": {"refractive_index_at_long_wavelengths": 1.67, "electronic_permittivity": 2.8, "refractive_index_at_589_nm": 1.69, "refractive_index_at_589_nm_by_polarisation": {"across c": 1.65, "along c": 1.78}, "birefringence_at_long_wavelengths": 0.12, "birefringence_at_589_nm": 0.131, "abbe_number": 54, "onset_of_direct_absorption_at_1_per_μm_eV": 5.55, "onset_above_band_gap_eV": 1.26, "onset_of_direct_absorption_at_10_per_μm_eV": 6.51, "direct_absorption_at_589_nm_per_μm": 0, "efficiency_of_an_ideal_solar_cell_0.5_μm_thick_by_direct_absorption_percent": 0.0}, "structure": {"origin_choice": 2, "cell": {"a": 8.739, "c": 8.151}, "sites": [["V", "4c", 0.25, 0.25, 0.1445], ["Si", "4b", 0.75, 0.25, 0], ["P", "8f", 0.0706, 0.9294, 0.25], ["O", "4c", 0.25, 0.25, 0.4489], ["O", "16g", 0.0886, 0.0963, 0.6902], ["O", "16g", 0.1094, 0.6905, 0.6115]], "relaxed_in": "r²SCAN+U (U = 1 eV on V)", "starting_structure": "a measured one from the Crystallography Open Database"}, "ground_state": {"method": "r²SCAN+U", "program": "dft", "energy_above_hull_meV_per_atom": 6, "magnetic_order": "antiferromagnetic", "kind_of_order_is_decided_in_this_method": false}, "notes_on_the_results": {"notes": ["Every transition is moved up by 1.69 eV, which makes the least direct gap 4.32 eV, as in HSE06. That is also its band gap, to within 0.02 eV.", "The transition across r²SCAN+U's least direct gap, at M, is forbidden or nearly so: its Kane energy 2|p|²/m is under 0.01 eV. The first transition at that point whose mean Kane energy is 1 eV or more lies 2.36 eV higher.", "Direct absorption that is under 1 per μm, but can still matter in a thick piece, begins at the least direct gap of 4.32 eV.", "Some polarisation reaches 1 per μm at 5.55 eV, but from 5.64 to 6.41 eV none does, and only at 6.43 eV do they all. By axis, it is first reached at 5.55 eV across c and 6.43 eV along c. In between, the strongest absorption falls back to 0.04 per μm, at 5.99 eV.", "Up to 11 eV, the mean ε₂, smoothed, has peaks of 2.4 at 6.6 eV and 2.6 at 7.9 eV.", "A weaker band lies below the main absorption, and the onset at 1 per μm may be either's.", "The remaining notes are on the crystal's structure and ground state.", "The magnetic order is undecided, since the lowest states are too close to rank with confidence.", "The gap depends on the order: in r²SCAN+U and on the same k-points, another state, with a net moment of 1.0 μB per formula unit, has a gap that is 0.11 eV narrower."]}, "run_times": {"this_property": ["HSE06 single point with band energies (52 atoms, 3×3×3 k-mesh, bands at 5 k-points, spin-polarised): 2.2 min on 32 vCPUs (AMD EPYC).", "r²SCAN+U single point with independent-particle optics, 2 runs (52 atoms, 72 k-points, spin-polarised): 2.1 min (1 k-point for the optics, 97 empty bands) and 36 min (160 empty bands) on 16 vCPUs (AMD EPYC).", "Together these used 11 vCPU-hours."]}}